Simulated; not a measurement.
{"formula": "AgInCr4Se8", "space_group": "F-43m", "property": "surface energy and band edges", "of": {"face": "(1 1 0)", "terminations": ["half a plane of Se, with Cr at 0.15 Å beneath it as cut", "half a plane of Se, with AgInCr2Se4 at 1.70 Å beneath it as cut"]}, "method": {"name": "r²SCAN on a slab, with HSE06 for the band edges that are marked so", "program": "dft", "known_error": "Magnets with a gap are untested, and on ten faces of other crystals ionisation energies were on average 0.8 eV too low in r²SCAN and 0.4 eV off in HSE06, and up to 1.7 and 1.1 too low."}, "notes": ["The slab was started in the crystal's magnetic order, and no other was tried at the face.", "The band edges given are the crystal's own.", "The surface stress is rough: in our test on one face of a metal, it went from 0.8 to 1.9 N/m with the mesh and the thickness.", "The moments are sizes, for each element's outermost atoms, however deep those lie. Each is within a sphere whose radius is about 0.4 of its atom's shortest bond, so a change in that bond at the face changes the value by that alone.", "The cut leaves half of one plane on each side, and a face that ends in a whole plane can have very different values.", "The cut breaks 8.5 Cr–Se (2.51 to 2.60 Å), 2.4 Ag–Se (2.59 Å) and 1.2 In–Se (2.60 Å) bonds per nm², for the two new faces together.", "The slab's two sides differ, so its energy and stress are their means, and any pair of numbers is in the order of the terminations.", "The slab's atoms weren't shaken in DFT, so any distortion that orders the orbitals at the face may have been missed. In our tests with a U on six faces whose ions have a choice of orbitals, shaking lowered two surface energies, by 12 and 23%.", "The slab is bare and stoichiometric. A learned potential (PET-OMat) chose its cut and starting positions, from which r²SCAN relaxed it, with its middle held. A reconstruction may have been missed.", "The remaining notes are on the crystal's structure and ground state.", "r²SCAN can choose the wrong magnetic order, or give one to a crystal that really has none."], "caution": "Some of these results are doubtful; see the notes after them.", "values": {"mean_surface_energy_J_per_m2": 0.8, "ionisation_energy_eV": [5.28, 5.88], "electron_affinity_eV": [4.95, 5.55], "ionisation_energy_hse06_eV": [5.54, 5.92], "electron_affinity_hse06_eV": [4.87, 5.25], "work_function_eV": [4.62, 5.22], "mean_tensile_surface_stress_averaged_over_directions_N_per_m": -0.2, "outer_atoms_move_out_from_slab_middle_A": [{"Se": 0.18}, {"Se": -0.13}], "moment_within_spheres_of_topmost_atoms_μB": [{"Cr": 3.38}, {"Cr": 2.87}], "their_moment_within_spheres_in_the_crystal_μB": [{"Cr": 2.94}, {"Cr": 2.94}]}, "structure": {"cell": {"a": 10.78}, "sites": [["Ag", "4a", 0, 0, 0], ["In", "4c", 0.25, 0.25, 0.25], ["Cr", "16e", 0.6292, 0.6292, 0.6292], ["Se", "16e", 0.389, 0.389, 0.389], ["Se", "16e", 0.8613, 0.8613, 0.8613]], "relaxed_in": "r²SCAN", "starting_structure": "a calculated one from the Materials Project", "slab": {"atoms": 70, "thickness_A": 19.1, "surface_cell": {"a": 7.62, "b": 10.78, "gamma": 90.0}}}, "ground_state": {"method": "r²SCAN", "program": "dft", "energy_above_hull_meV_per_atom": 0, "magnetic_order": "ferromagnetic"}, "notes_on_the_results": {"notes": ["Relaxing moves In atoms by up to 1.0 Å, so the values are of a face that has rearranged, and may no longer end as it was cut.", "The slab has no gap. That may be because its faces have states of their own or charge passes between them, but also because its d or f electrons have filled other orbitals than in the crystal, so all its values are doubtful.", "In the slab's middle the Fermi level lies 0.3 eV above the crystal's gap. In a thick crystal, charge would pass between the face and the inside and bend the bands, so the ionisation energy and the affinity may be too high by about as much.", "HSE06 was run on a mesh that is coarse for a slab with no gap, so its band edges are less sure.", "Another cut of this face gives 0.83 J/m².", "Another cut of this face, which the learned potential puts about as low or lower, wasn't calculated to the end or failed a check.", "The remaining notes are on the crystal's structure and ground state.", "The gap depends on the magnetic order: on the k-points of the final runs in r²SCAN, an order with opposed spins at +6.9 meV per Cr has a gap about 0.5 eV wider than the given order's.", "Without a U, the gap in r²SCAN of a compound with moments on an open d shell can be several times too narrow."]}, "run_times": {"this_property": ["The learned potential PET-OMat, first guess at the structure, which DFT may not use (14 atoms): 13 s on 4 vCPUs (AMD EPYC).", "The learned potential PET-OMat, screening and relaxations of candidate slabs, 4 runs (at most 96 atoms): from 92 s (1 face) to 2.2 min (7 faces) on 16 vCPUs, summing to 7.4 min.", "r²SCAN single point, 29 runs (spin-polarised): from 39 s (42 atoms, 16 k-points, cell with vacuum) to 40 min (84 atoms, 40 k-points, cell with vacuum) on 16 vCPUs, summing to 3.2 h.", "r²SCAN single point, 8 runs (spin-polarised): from 2.4 min (14 atoms, 176 k-points) to 29 min (14 atoms, 704 k-points) on 4 vCPUs, summing to 59 min.", "r²SCAN single point (56 atoms, 8 k-points, spin-polarised, cell with vacuum): 6 s on one H100 GPU.", "r²SCAN relaxation in a fixed cell (56 atoms, 6 k-points, spin-polarised, cell with vacuum, 5 steps): 7 s on one H100 GPU.", "r²SCAN relaxation in a fixed cell, 10 runs (spin-polarised, cell with vacuum): from 94 s (42 atoms, 9 k-points, 6 steps) to 11 min (70 atoms, 20 k-points, 5 steps) on 16 vCPUs, summing to 49 min.", "r²SCAN single point with band energies, 2 runs (bands at 14 k-points, spin-polarised, cell with vacuum): 15 min (70 atoms, 48 k-points) and 18 min (84 atoms, 8 k-points) on 16 vCPUs (Intel Xeon).", "r²SCAN single point with band energies, 2 runs (14 atoms, bands at 1 k-point, spin-polarised): 29 s (3×3×3 k-mesh) and 42 s (4×4×4 k-mesh) on 4 vCPUs (Intel Xeon).", "HSE06 single point with band energies, 2 runs (14 atoms, 3×3×3 k-mesh, bands at 2 k-points, spin-polarised): 40 to 45 s each on 16 vCPUs (AMD EPYC).", "PBEsol+U single point, 6 runs (14 atoms, 2×2×2 k-mesh, spin-polarised): 5 to 21 s each on 4 vCPUs, summing to 69 s.", "PBEsol+U search for the lowest filling of the orbitals (14 atoms, 2×2×2 k-mesh, spin-polarised, light settings): 5 s on 4 vCPUs (AMD EPYC 9R45).", "HSE06 single point, 4 runs (6 k-points, spin-polarised, cell with vacuum): from 8.5 min to 18 min (both of those: 42 atoms) on 16 vCPUs, summing to 57 min.", "Together these used 95 vCPU-hours and 13 s of an H100.", "These runs were for 9 cuts of its faces together."]}}